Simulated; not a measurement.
{"formula": "Sr2PaSe4", "space_group": "Pbam", "property": "relaxed structure and formation energy", "method": {"name": "r²SCAN+rVV10", "program": "dft", "known_error": "On compounds of Pa to Cm in our tests, with or without rVV10, it missed over 50 measured formation enthalpies by 0.07 to 0.08 eV per atom and 147 volumes by 2.2% on average. Its competing phases and elements may have used any of our builds. Put on one zero, their energies agreed within 0.13 meV per atom in nine of ten, but about one magnetic run in fifty ended in another state."}, "notes": ["A learned potential took the relaxation's first steps, and DFT finished it. No distortion of lower symmetry was looked for, except any that an order of spins or orbitals brings, so the crystal may be unstable against one.", "The values with spin–orbit coupling rest on a further run, with no atom moved and the spins started along c. All the others leave it out. With Pa to Cm we haven't tested the coupling's effect on the formation energy against measurement, and it can differ much between functionals and between programs.", "The hull is built from a list of measured and predicted phases of these elements, in the same method. Most of those were relaxed by a learned potential and then loosely by DFT, which in a few left the potential's cell as it was.", "In our tests the cohesive energies of Th to Cm missed by up to 1 eV per atom.", "A label such as Se1 counts that element's sites, in the structure's order.", "Our list of phases has no other structure of this formula, so none was compared.", "Few compounds of Pa have been made, so a missing competing phase is likelier than usual.", "A partly filled 5f shell has several states in r²SCAN, and a calculation can end in one that is up to 0.1 eV per atom above the lowest, with another gap and another ranking of the magnetic orders.", "The moments on protactinium are the spins alone, without the orbital moment, which opposes the spin and is usually as large or larger. The real moments on protactinium, and their order, may be quite different, or they may vanish.", "Protactinium has no stable isotope, so this crystal is radioactive.", "Its gap is called direct or indirect in the zone of the magnetic cell, which is twice as large as the crystal's primitive cell and folds its bands. r²SCAN puts the filled 5f levels of protactinium too high and the empty ones too low, so the real gap may be much wider than r²SCAN's.", "With spin–orbit coupling a gap in r²SCAN+rVV10 is usually too narrow, so it needn't be nearer the real one than the gap without.", "r²SCAN+rVV10 can choose the wrong magnetic order, or give one to a crystal that really has none."], "caution": "Some of these results are doubtful; see the notes after them.", "values": {"formation_energy_eV_per_atom": -2.057, "energy_above_hull_meV_per_atom": 20, "cohesive_energy_eV_per_atom": 5.14, "band_gap_eV": 0.86, "gap_is_direct": true, "least_direct_gap_eV": 0.86, "density_g_per_cm3": 5.64, "volume_Å3_per_atom": 30.35, "magnetic_order": "antiferromagnetic", "kind_of_order_is_decided_in_this_method": true, "net_moment_μB_per_formula_unit": 0.0, "formation_energy_with_spin_orbit_eV_per_atom": -2.054, "band_gap_with_spin_orbit_eV": 0.72, "dimensions_of_bonding": 3, "is_polar": false, "nearest_neighbours_Å": {"Pa–Se": 2.82, "Sr–Se": 3.08}, "neighbours": {"Sr": "7 Se at 3.08 to 3.57 Å", "Pa": "6 Se (2 at 2.82 and 4 at 2.91 Å) [PaSe₆ octahedron, angles 82 to 98°]", "Se1": "2 Pa at 2.91 Å (98° apart) and 3 Sr (1 at 3.20, 1 at 3.22 and 1 at 3.57 Å)", "Se2": "1 Pa at 2.82 Å and 4 Sr at 3.08 Å"}, "lowest_mixture_of_other_formulas": [{"formula": "SrPa2Se5", "space_group": "P2_1/c", "share_of_atoms": 0.571, "formation_energy_eV_per_atom": -1.844, "structure_is_by_analogy": true}, {"formula": "SrSe", "space_group": "Fm-3m", "share_of_atoms": 0.429, "formation_energy_eV_per_atom": -2.388, "structure_is_from": "the Materials Project"}], "energy_above_that_mixture_meV_per_atom": 20}, "structure": {"cell": {"a": 7.675, "b": 12.632, "c": 4.383}, "sites": [["Sr", "4g", 0.089, 0.3161, 0], ["Pa", "2b", 0, 0, 0.5], ["Se", "4g", 0.2369, 0.0479, 0], ["Se", "4h", 0.1312, 0.7917, 0.5]], "relaxed_in": "r²SCAN+rVV10", "before_relaxation": {"source": "a calculated one from the Alexandria database", "space_group": "Pbam", "cell": {"a": 7.74, "b": 12.786, "c": 4.394}, "sites": [["Sr", "4g", 0.0896, 0.3164, 0], ["Pa", "2b", 0, 0, 0.5], ["Se", "4g", 0.2354, 0.0471, 0], ["Se", "4h", 0.1295, 0.7931, 0.5]]}}, "notes_on_the_results": {"notes": ["Through its 7 Se, Sr shares faces with 2 Sr, edges with 3 Sr and 4 Pa, and corners with 6 Sr and 2 Pa. Through its 6 Se, Pa shares edges with 8 Sr and 2 Pa, and corners with 4 Sr.", "The formation energy is relative to fcc Sr (ferromagnetic in r²SCAN+rVV10, unlike the real metal; the moments lower that metal by about 8 meV per Sr atom), tetragonal Pa and trigonal Se.", "Its band edges weren't searched for again with spin–orbit coupling, so its gap with that may be too wide."]}, "run_times": {"relaxation_and_ground_state": ["The learned potential PET-MAD, first guess at the structure, which DFT may not use (14 atoms): 16 s on 4 vCPUs (Intel Xeon).", "r²SCAN+rVV10 single point, 2 runs (14 atoms): 40 s (72 k-points, light settings) and 48 s (30 k-points, spin-polarised) on 4 vCPUs (Intel Xeon).", "r²SCAN+rVV10 relaxation, 4 runs (spin-polarised): from 4.2 min (14 atoms, 135 k-points, 6 steps) to 10 min (28 atoms, 120 k-points, 6 steps) on 16 vCPUs (Intel Xeon), summing to 27 min.", "r²SCAN+rVV10 single point, 10 runs (spin-polarised): from 33 s (28 atoms, 36 k-points, light settings) to 3.3 min (14 atoms, 240 k-points) on 16 vCPUs (Intel Xeon), summing to 15 min.", "r²SCAN+rVV10 single point with band energies, 4 runs (28 atoms, spin-polarised): from 2.6 min (120 k-points, bands at 13 k-points) to 5.7 min (120 k-points, bands at 52 k-points) on 16 vCPUs (Intel Xeon), summing to 14 min.", "r²SCAN+rVV10+SOC single point with band energies (28 atoms, 18 k-points, bands at 10 k-points): 2.9 min on 16 vCPUs (Intel Xeon).", "Together these used 16 vCPU-hours."]}}